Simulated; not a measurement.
{"formula": "Cs3Ac3PuS8", "space_group": "R-3m", "property": "relaxed structure and formation energy", "method": {"name": "r²SCAN+rVV10", "program": "dft", "known_error": "On compounds of Pa to Cm in our tests, with or without rVV10, it missed over 50 measured formation enthalpies by 0.07 to 0.08 eV per atom and 147 volumes by 2.2% on average."}, "notes": ["A learned potential took the relaxation's first steps, and DFT finished it. No distortion of lower symmetry was looked for, except any that an order of spins or orbitals brings, so the crystal may be unstable against one.", "The values with spin–orbit coupling rest on a further run, with no atom moved and the spins started along c. All the others leave it out. With Pa to Cm we haven't tested the coupling's effect on the formation energy against measurement, and it can differ much between functionals and between programs.", "The hull is built from a list of measured and predicted phases of these elements, in the same method. Most of those were relaxed by a learned potential and then loosely by DFT, which in a few left the potential's cell as it was.", "In our tests the cohesive energies of Th to Cm missed by up to 1 eV per atom.", "The density takes Pu's mass number as 244.", "A label such as S1 counts that element's sites, in the structure's order.", "The formation energy is relative to bcc Cs, fcc Ac, distorted δ-Pu (not its usual form, antiferromagnetic in r²SCAN+rVV10, unlike the real metal) and orthorhombic S₈.", "Our list of phases has no other structure of this formula, so none was compared.", "A partly filled 5f shell has several states in r²SCAN, and a calculation can end in one that is up to 0.1 eV per atom above the lowest, with another gap and another ranking of the magnetic orders.", "The moments on plutonium are the spins alone, without the orbital moment, which opposes the spin and is usually as large or larger. The real moments on plutonium, and their order, may be quite different, or they may vanish. With five 5f electrons plutonium's real moment is about 1 μB at most, and with six it is zero, so a larger spin here doesn't mean a larger real moment.", "Actinium and plutonium have no stable isotopes, so this crystal is radioactive.", "With spin–orbit coupling a gap in r²SCAN+rVV10 is usually too narrow, so it needn't be nearer the real one than the gap without.", "r²SCAN+rVV10 can choose the wrong magnetic order, or give one to a crystal that really has none."], "caution": "Some of these results are doubtful; see the notes after them.", "values": {"formation_energy_eV_per_atom": -2.092, "energy_above_hull_meV_per_atom": 43, "cohesive_energy_eV_per_atom": 4.9, "band_gap_eV": 0.88, "gap_is_direct": false, "least_direct_gap_eV": 0.96, "density_g_per_cm3": 4.91, "volume_Å3_per_atom": 35.6, "magnetic_order": "ferromagnetic", "kind_of_order_is_decided_in_this_method": false, "net_moment_μB_per_formula_unit": 4.0, "formation_energy_with_spin_orbit_eV_per_atom": -2.096, "band_gap_with_spin_orbit_eV": 0.76, "dimensions_of_bonding": 3, "is_polar": false, "nearest_neighbours_Å": {"Pu–S": 2.73, "Ac–S": 2.97, "Cs–S": 3.53}, "neighbours": {"Cs": "6 S (2 at 3.53 and 4 at 3.55 Å)", "Ac": "6 S (2 at 2.97 and 4 at 3.00 Å) [AcS₆ octahedron, angles 77 to 103°]", "Pu": "6 S at 2.73 Å [PuS₆ octahedron, angles 86 to 94°]", "S1": "3 Ac at 2.97 Å and 3 Cs at 3.53 Å", "S2": "1 Pu at 2.73 Å, 2 Ac at 3.00 Å and 2 Cs at 3.55 Å"}, "lowest_mixture_of_other_formulas": [{"formula": "CsAcS2", "space_group": "P6_3/mmc", "share_of_atoms": 0.571, "formation_energy_eV_per_atom": -2.192, "structure_is_by_analogy": true}, {"formula": "Ac2PuS5", "space_group": "Pnma", "share_of_atoms": 0.229, "formation_energy_eV_per_atom": -2.346, "structure_is_from": "Alexandria"}, {"formula": "CsPuS2", "space_group": "R-3m", "share_of_atoms": 0.152, "formation_energy_eV_per_atom": -1.953, "structure_is_by_analogy": true}, {"formula": "Cs2S3", "space_group": "Cmc2_1", "share_of_atoms": 0.048, "formation_energy_eV_per_atom": -1.021, "structure_is_from": "the Materials Project"}], "energy_above_that_mixture_meV_per_atom": 43}, "structure": {"cell": {"a": 8.708, "c": 24.396}, "sites": [["Cs", "9d", 0.5, 0, 0.5], ["Ac", "9e", 0.5, 0, 0], ["Pu", "3a", 0, 0, 0], ["S", "6c", 0, 0, 0.2684], ["S", "18h", 0.153, 0.847, 0.0601]], "relaxed_in": "r²SCAN+rVV10", "before_relaxation": {"source": "a calculated one from the Alexandria database", "space_group": "R-3m", "cell": {"a": 8.771, "c": 24.63}, "sites": [["Cs", "9d", 0.5, 0, 0.5], ["Ac", "9e", 0.5, 0, 0], ["Pu", "3a", 0, 0, 0], ["S", "6c", 0, 0, 0.2692], ["S", "18h", 0.1531, 0.8469, 0.0591]]}}, "notes_on_the_results": {"notes": ["Through its 6 S, Ac shares edges with 4 Ac and 2 Pu. Through its 6 S, Pu shares edges with 6 Ac. That count leaves out Cs.", "The magnetic order is undecided, since the lowest states are too close to rank with confidence.", "The gap depends on the order: in r²SCAN+rVV10 and on the same k-points, another state, with opposed spins and no net moment, has a gap that is 0.08 eV wider.", "The band gap is indirect, from Γ to the zone-boundary point k = (0, 0.5, 1). Both edges of the gap belong to the majority spin. The least direct gap within one spin lies at the zone-boundary point k = (0, 0.5, 1). r²SCAN puts the filled 5f levels of plutonium too high and the empty ones too low, so the real gap may be much wider than r²SCAN's. Here k is in the reciprocal axes of the conventional cell.", "A run with spin–orbit coupling can settle in several states, so it was started both afresh and from the saved density of a run without the coupling. The start from the density gives the values with the coupling, since it ended 39 meV per Pu atom below the fresh start, which had a gap of 1.01 eV. These starts can't rule out a still lower state. Each run that read the density was on the DFT code, and its time includes a repeat of the run that saved it."]}, "run_times": {"relaxation_and_ground_state": ["The learned potential PET-OMat, first guess at the structure, which DFT may not use (15 atoms): 8 s on 4 vCPUs (AMD EPYC).", "r²SCAN+rVV10 single point (15 atoms, 25 k-points, spin-polarised): 4.5 min on 4 vCPUs (Intel Xeon).", "r²SCAN+rVV10 single point, 8 runs (spin-polarised): from 75 s (15 atoms, 4×4×4 k-mesh, light settings) to 6.5 min (30 atoms, 32 k-points, light settings) on 16 vCPUs (Intel Xeon), summing to 22 min.", "r²SCAN+rVV10 relaxation, 5 runs (spin-polarised): from 3.9 min (15 atoms, 50 k-points, 8 steps) to 9.2 min (30 atoms, 18 k-points, 8 steps) on 16 vCPUs (Intel Xeon), summing to 30 min.", "r²SCAN+rVV10 single point with band energies, 3 runs (15 atoms, spin-polarised): from 82 s (24 k-points, bands at 14 k-points) to 2.9 min (72 k-points, bands at 69 k-points) on 16 vCPUs (Intel Xeon), summing to 6.3 min.", "r²SCAN+rVV10+SOC single point with band energies, 4 runs (15 atoms, 24 k-points): from 5.5 min (bands at 14 k-points) to 46 min (with a search for the band edges over many further k-points) on 16 vCPUs (Intel Xeon), summing to 1.8 h.", "Together these used 45 vCPU-hours."]}}